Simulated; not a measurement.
{"formula": "Ta4AlC3", "space_group": "P6_3/mmc", "property": "relaxed structure and ground state", "method": {"name": "r²SCAN+D4", "program": "dft", "in_general": "The crystal is relaxed with density functional theory in a plane-wave PAW code, using r²SCAN+D4, with spin. That is r²SCAN, a meta-GGA functional, with the D4 correction for dispersion forces. DFT starts from a learned potential's guess (PET-MAD or PET-OMat) where that lies near the starting structure, and from the starting structure too where the guess goes far. A few collinear magnetic orders are tried wherever a moment survives, and the relaxation keeps the starting symmetry unless such an order lowers it. All this is at 0 K, for perfectly ordered crystals, without zero-point energy, spin–orbit coupling or a Hubbard U. D4 adds an attraction between pairs of atoms, whose strength goes by their elements, their numbers of neighbours and their estimated charges, and a term for triples. For many elements the pairs' strength can change abruptly with the number of neighbours, which put steps of up to 40 meV per atom in the energies of their measured crystals as we scaled the cells. Such steps turned up with Be, Na, Mg, K, Ca, Cr, Mn, Fe, Co, Ni, Rb, Sr, Tc, Ru, Pd, In, Sn, Cs, Ba, Eu, Re, Os, Tl and Pb, though seldom with some of them. Smaller ones, of up to about 7 meV per atom, also turned up with some of the other elements, most often Mo and W.", "caveats": ["Two forms have this group. This is α, of the Ti₄AlN₃ type, and β is calculated apart."]}, "structure": {"cell": {"a": 3.121, "c": 24.125}, "sites": [["Ta", "4e", 0, 0, 0.1575], ["Ta", "4f", "1/3", "2/3", 0.0553], ["Al", "2c", "1/3", "2/3", 0.25], ["C", "2a", 0, 0, 0], ["C", "4f", "1/3", "2/3", 0.608]], "relaxed_in": "r²SCAN+D4", "starting_structure": "a measured one from the Crystallography Open Database", "before_relaxation": {"space_group": "P6_3/mmc", "cell": {"a": 3.112, "c": 24.111}, "sites": [["Ta", "4e", 0, 0, 0.158], ["Ta", "4f", "1/3", "2/3", 0.0548], ["Al", "2c", "1/3", "2/3", 0.25], ["C", "2a", 0, 0, 0], ["C", "4f", "1/3", "2/3", 0.6079]]}}, "values": {"volume_Å3_per_atom": 12.72, "density_g_per_cm3": 12.84, "formation_energy_eV_per_atom": -0.668, "band_gap_eV": 0.0, "magnetic_order": "none"}, "measured": ["Measured at an unlisted temperature: a = 3.112 Å and c = 24.111 Å (Etzkorn et al., Inorganic Chemistry, 2007; COD 4307746). The relaxed volume is 0.6% larger. In the measured cell, the relaxed fractional coordinates put every atom within 0.02 Å of its measured place."], "notes_on_the_results": {"notes": ["Relaxed Ta₄AlC₃: space group P6_3/mmc, 16 atoms in the primitive cell, 12.72 Å³ per atom, 12.84 g/cm³", "Neighbours: Ta1 has 3 C at 2.16 Å, 3 Al at 2.87 Å and 9 Ta (3 at 3.05 and 6 at 3.12 Å). Ta2 has 6 C (3 at 2.20 and 3 at 2.24 Å) and 12 Ta (3 at 3.05, 6 at 3.12 and 3 at 3.22 Å) [TaC₆ octahedron]. Al has 6 Ta at 2.87 Å and 6 Al at 3.12 Å [anticuboctahedron]. C1 has 6 Ta at 2.24 Å. C2 has 6 Ta (3 at 2.16 and 3 at 2.20 Å).", "Formation energy: −0.668 eV per atom, from bcc Ta (space group Im-3m), fcc Al (space group Fm-3m) and graphite (space group P6_3/mmc).", "Magnetism: no moments. No lower state came from starting with parallel spins.", "Band gap (r²SCAN+D4): none, so it is a metal. The density of states at the Fermi level, averaged over about 0.1 eV, is 0.35 per eV per atom."]}, "run_times": {"this_calculation": ["r²SCAN+D4 single point, 5 runs (16 atoms): from 6 s (242 k-points, light settings) to 33 s (242 k-points, spin-polarised, light settings) on 4 vCPUs, summing to 1.7 min.", "r²SCAN+D4 relaxation (16 atoms, 288 k-points, 8 steps): 35 s on 16 vCPUs (Intel Xeon).", "r²SCAN+D4 single point with band energies (16 atoms, 338 k-points, bands at 116 k-points): 16 s on 16 vCPUs (AMD EPYC).", "Together these used 20 vCPU-minutes."]}}